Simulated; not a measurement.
{"material": "amorphous SiO₂/largely crystalline HfO₂ with an oxide layer of 75% Pm and 25% Pb", "family": "dipole layers between amorphous silica and largely crystalline hafnia", "design": {"dopant": "Pm", "codopant": "Pb", "share": 25}, "added_cations_1e14_per_cm2": {"Pb": 1.81, "Pm": 5.44}, "method": "Learned potentials made this structure. NEP89 quenched the two films, and PET-MAD relaxed them, and then, with every mass set to 25 u, melted the middle of the stack at 5000 K, held it at 3200 K for 4.5 ps, cooled it to 1400 K in 9 ps and then to 100 K, and relaxed it. r²SCAN in our DFT code at 500 eV (PAW, Γ point, dipole correction) then relaxed it for up to 12 steps, towards 0.12 eV/Å. Atoms tagged 0 stayed where the potentials put them, and those tagged 2 moved as one body. The undoped stacks' and crystalline oxides' values were calculated beforehand in our DFT code, with the same PAW files. A threshold shift is the vacuum step of a blank, which is the same stack with a layer of HfO₂, less this stack's. The learned potential is poor for open 4f shells, so it melted La in place of Pm, and only the DFT relaxation tells the two apart. There Pm is trivalent, with its 4f electrons held in the core, so their levels are left out of the gap.", "check_against_measurements": "This method missed its check: for six elements, differences between mean shifts were 0.32 V off, where 0.25 was allowed and predicting no change gives 0.44. That supports a large change's direction, and not its size. The other quantities are unchecked. No measured shift was compared for Pb. No measured shift was compared for Pm.", "limits": "There is no silicon channel, gate metal or fixed charge, and the layer was put at the interface by hand. The potentials have no explicit long-range electrostatics. PET-MAD's energies favour large dipoles more than r²SCAN's do, so it probably exaggerates differences between layers. The slab's free faces can set its gap. The melt's height is fixed by an assumed volume for each oxide, which the added thickness mostly repeats.", "note": "This is one small glass. Its step scatters from glass to glass by 0.6 to 1.2 V, depending on the layer, so only the mean of many is a prediction. A state's shares are as our DFT code divides it among the atoms, and another division would give other shares.", "caution": "Some of these results are doubtful; see the notes after them.", "zero_of_the_shifts": "The blank only adds HfO₂ to HfO₂, which should shift nothing, yet its vacuum step lies 0.26 ± 0.05 V from that of the stack with no layer, for an unknown cause. So the zero of these shifts is unsure by about that much, and those from the blank were mostly more negative than the measured ones.", "threshold_shift_of_all_cells_V": {"mean": -0.621, "standard_error": 0.069, "cells": 128, "mean_from_the_stack_with_no_layer": -0.356}, "r2SCAN": {"vacuum_step_hafnia_less_silica_eV": -0.707, "slab_gap_eV": 3.656, "highest_filled_state_shares": {"O": 0.94, "Si": 0.0, "Hf": 0.04, "Pm": 0.02, "Pb": 0.0}, "lowest_empty_state_shares": {"O": 0.43, "Si": 0.02, "Hf": 0.05, "Pm": 0.04, "Pb": 0.46}, "threshold_shift_V": -0.583, "largest_force_left_eV_per_angstrom": 0.096, "dopants": {"Pb": {"effective_coordination_number": 3.66, "oxygen_bond_angstrom": 2.415, "share_of_its_oxygens_on_Si": 0.75, "share_of_its_oxygens_on_Hf": 0.12}, "Pm": {"effective_coordination_number": 5.62, "oxygen_bond_angstrom": 2.384, "share_of_its_oxygens_on_Si": 0.31, "share_of_its_oxygens_on_Hf": 0.72}}, "Si_O_Si_bridges": 42, "oxygens_on_one_Si": 12, "O_O_bonds": 0}, "structure_from_the_learned_potentials": {"cell_angstrom": [10.5, 10.5, 29.0], "elements": "O O O Si O Si Si Si Si O O O Si O O Si O O Si O Si O O Si O Si O Si O Si O O O O O Si O O Si O Si O O O O O O Si O O O O O O O Si O Si Si Si Si O Si O O O O O Si O O O O Hf O Hf Hf O O O O O O O O O Hf Hf O O O Hf O Hf O O O O Hf O Hf O O O Hf O Hf Hf O O O O Hf Hf Hf O Hf Hf O Hf O O O Hf Hf Hf O O O Hf O Hf O O O O O O O O Hf O O O O O Pm O Pb O O Pm Pm O Pm Pm Pm O O O O Pb O", "tags": "1010011110010111110000110000100011111101010100100001000111101011010101002212212212222111212111222221221121112122122111121111221212211121211112221111111111111111111", "positions_angstrom": [[2.5, 4.835, 10.136], [8.64, 5.703, 7.343], [2.321, 9.815, 8.96], [5.654, 4.928, 6.533], [6.681, 10.021, 8.643], [6.078, 1.02, 8.965], [2.48, 4.396, 11.696], [2.582, 7.265, 11.996], [1.402, 4.698, 8.962], [6.353, 4.644, 7.98], [8.553, 8.902, 7.225], [1.255, 3.239, 11.811], [1.719, 0.686, 8.324], [9.647, 1.919, 11.099], [6.698, 7.076, 15.288], [1.909, 8.478, 14.673], [4.92, 1.059, 10.066], [1.999, 6.952, 15.199], [2.967, 1.622, 5.755], [2.766, 3.223, 5.444], [8.082, 9.222, 8.722], [2.188, 3.916, 7.813], [7.994, 7.758, 9.421], [0.495, 2.583, 10.494], [8.873, 7.211, 5.196], [7.969, 4.474, 8.19], [9.904, 9.843, 5.184], [2.728, 4.519, 6.398], [4.239, 8.276, 20.352], [0.227, 0.651, 5.725], [0.451, 7.987, 6.565], [4.494, 1.259, 5.262], [8.782, 6.668, 11.716], [9.035, 10.2, 9.661], [8.219, 4.979, 9.72], [2.935, 8.338, 9.186], [1.397, 1.54, 9.674], [6.278, 6.403, 10.773], [8.563, 2.838, 5.802], [5.649, 0.073, 13.576], [8.208, 5.837, 5.772], [7.399, 1.78, 9.654], [2.876, 1.287, 7.349], [4.909, 9.955, 17.811], [8.455, 3.114, 7.416], [5.592, 3.574, 5.668], [2.015, 5.787, 12.444], [9.53, 8.482, 6.011], [0.432, 0.506, 7.341], [6.58, 5.996, 5.725], [1.726, 0.815, 5.063], [2.15, 7.691, 10.485], [4.114, 5.325, 6.659], [0.811, 6.047, 8.352], [7.326, 1.817, 5.387], [7.904, 6.455, 10.411], [6.23, 8.848, 11.683], [6.878, 9.876, 12.795], [5.329, 7.7, 10.988], [1.43, 6.865, 7.1], [8.44, 0.93, 10.552], [1.761, 5.754, 5.949], [6.508, 6.089, 16.573], [0.165, 3.808, 9.506], [8.563, 4.352, 5.116], [4.224, 7.112, 12.061], [5.712, 1.647, 7.5], [4.499, 8.246, 9.687], [5.797, 2.002, 5.93], [3.087, 9.306, 15.487], [2.737, 7.598, 7.73], [9.898, 2.016, 5.421], [8.157, 3.009, 22.124], [9.631, 10.008, 23.508], [3.056, 1.748, 16.924], [9.632, 3.008, 23.508], [1.793, 8.258, 22.405], [4.962, 2.945, 14.71], [0.426, 4.756, 23.876], [2.906, 6.508, 22.121], [2.63, 4.194, 16.275], [5.627, 6.51, 21.927], [8.485, 1.259, 23.937], [3.234, 4.758, 23.935], [8.155, 6.511, 22.125], [2.513, 6.322, 18.241], [6.12, 2.881, 19.617], [2.912, 10.314, 17.262], [0.426, 8.258, 23.879], [7.811, 5.153, 16.946], [5.626, 10.008, 21.927], [4.75, 10.051, 19.913], [2.804, 10.089, 19.221], [1.012, 6.306, 19.648], [0.38, 3.007, 21.92], [5.675, 1.258, 23.884], [2.909, 3.008, 22.12], [8.486, 8.26, 23.937], [4.38, 3.007, 23.511], [0.904, 10.324, 17.586], [7.044, 1.259, 22.412], [3.233, 1.259, 23.934], [5.265, 5.146, 16.142], [1.48, 8.143, 20.317], [7.045, 4.759, 22.411], [1.507, 1.472, 20.316], [4.473, 3.287, 16.544], [0.749, 9.974, 19.683], [0.377, 10.007, 21.922], [4.402, 3.859, 18.762], [0.378, 6.508, 21.922], [8.487, 4.761, 23.936], [10.111, 2.819, 19.655], [7.042, 8.259, 22.414], [1.796, 4.756, 22.405], [9.591, 0.798, 19.816], [8.099, 3.135, 17.002], [1.413, 5.802, 16.628], [6.641, 4.795, 20.258], [4.377, 10.008, 23.512], [2.301, 4.835, 20.401], [8.151, 3.055, 19.068], [10.463, 6.422, 17.908], [1.153, 2.733, 16.507], [1.794, 1.258, 22.405], [9.631, 6.508, 23.508], [7.047, 8.464, 20.209], [5.675, 4.757, 23.881], [9.974, 4.865, 19.966], [4.378, 6.507, 23.511], [5.63, 3.007, 21.927], [8.086, 9.985, 19.366], [8.299, 2.12, 15.294], [1.308, 3.324, 18.54], [3.233, 8.258, 23.933], [4.364, 1.632, 19.998], [0.426, 1.259, 23.876], [7.8, 9.967, 17.366], [0.574, 1.704, 14.934], [9.62, 8.695, 19.354], [2.862, 2.959, 19.79], [2.905, 10.008, 22.121], [8.155, 10.009, 22.124], [5.674, 8.258, 23.886], [2.196, 8.414, 13.048], [7.778, 0.451, 11.945], [6.087, 9.356, 15.89], [3.86, 3.801, 12.209], [8.83, 6.95, 13.89], [6.24, 6.96, 17.9], [0.426, 9.018, 14.873], [4.568, 6.293, 19.678], [5.548, 4.848, 13.678], [0.098, 4.342, 15.752], [8.286, 6.426, 19.258], [9.658, 0.058, 15.889], [9.547, 3.262, 13.782], [7.78, 4.673, 13.71], [6.213, 2.558, 17.486], [9.877, 2.243, 17.487], [6.8, 0.964, 20.188], [4.117, 1.255, 12.149], [7.803, 9.209, 13.956]]}, "structure_after_r2SCAN": {"cell_angstrom": [10.5, 10.5, 29.0], "elements": "O O O Si O Si Si Si Si O O O Si O O Si O O Si O Si O O Si O Si O Si O Si O O O O O Si O O Si O Si O O O O O O Si O O O O O O O Si O Si Si Si Si O Si O O O O O Si O O O O Hf O Hf Hf O O O O O O O O O Hf Hf O O O Hf O Hf O O O O Hf O Hf O O O Hf O Hf Hf O O O O Hf Hf Hf O Hf Hf O Hf O O O Hf Hf Hf O O O Hf O Hf O O O O O O O O Hf O O O O O Pm O Pb O O Pm Pm O Pm Pm Pm O O O O Pb O", "tags": "1010011110010111110000110000100011111101010100100001000111101011010101002212212212222111212111222221221121112122122111121111221212211121211112221111111111111111111", "positions_angstrom": [[2.404, 4.866, 10.078], [8.64, 5.703, 7.343], [2.322, 9.816, 8.949], [5.654, 4.928, 6.533], [6.681, 10.021, 8.643], [6.03, 1.008, 8.977], [2.433, 4.364, 11.596], [2.562, 7.222, 11.877], [1.337, 4.674, 8.918], [6.353, 4.644, 7.98], [8.553, 8.902, 7.225], [1.202, 3.242, 11.754], [1.719, 0.686, 8.324], [9.591, 1.924, 11.063], [6.187, 6.945, 14.861], [1.432, 8.406, 14.32], [4.886, 1.033, 10.074], [1.288, 6.866, 14.792], [2.967, 1.622, 5.755], [2.766, 3.223, 5.444], [8.082, 9.222, 8.722], [2.188, 3.916, 7.813], [7.981, 7.747, 9.398], [0.451, 2.569, 10.456], [8.873, 7.211, 5.196], [7.969, 4.474, 8.19], [9.904, 9.843, 5.184], [2.728, 4.519, 6.398], [3.728, 8.104, 19.767], [0.227, 0.651, 5.725], [0.451, 7.987, 6.565], [4.494, 1.259, 5.262], [8.817, 6.664, 11.681], [9.015, 10.187, 9.689], [8.205, 4.972, 9.719], [2.954, 8.347, 9.149], [1.363, 1.521, 9.668], [6.273, 6.409, 10.775], [8.563, 2.838, 5.802], [5.45, -0.038, 13.488], [8.208, 5.837, 5.772], [7.362, 1.781, 9.65], [2.876, 1.287, 7.349], [4.412, 9.873, 17.331], [8.455, 3.114, 7.416], [5.592, 3.574, 5.668], [2.107, 5.741, 12.408], [9.53, 8.482, 6.011], [0.432, 0.506, 7.341], [6.58, 5.996, 5.725], [1.726, 0.815, 5.063], [2.165, 7.6, 10.36], [4.114, 5.325, 6.659], [0.811, 6.047, 8.352], [7.326, 1.817, 5.387], [7.904, 6.455, 10.404], [6.263, 8.874, 11.572], [6.766, 9.893, 12.747], [5.333, 7.726, 10.933], [1.43, 6.865, 7.1], [8.381, 0.916, 10.546], [1.761, 5.754, 5.949], [5.958, 5.965, 16.148], [0.102, 3.762, 9.431], [8.563, 4.352, 5.116], [4.215, 7.164, 12.013], [5.712, 1.647, 7.5], [4.52, 8.261, 9.627], [5.797, 2.002, 5.93], [2.662, 9.074, 15.177], [2.737, 7.598, 7.73], [9.898, 2.016, 5.421], [7.608, 2.851, 21.563], [9.082, 9.85, 22.947], [2.558, 1.632, 16.406], [9.084, 2.85, 22.948], [1.245, 8.1, 21.844], [4.589, 2.792, 14.194], [-0.122, 4.598, 23.315], [2.358, 6.35, 21.56], [2.105, 4.035, 15.664], [5.079, 6.352, 21.366], [7.937, 1.102, 23.376], [2.686, 4.6, 23.374], [7.606, 6.354, 21.564], [1.976, 6.158, 17.744], [5.578, 2.734, 19.049], [2.422, 10.204, 16.812], [-0.123, 8.101, 23.318], [7.26, 5.055, 16.558], [5.078, 9.851, 21.366], [4.203, 9.895, 19.402], [2.266, 9.956, 18.744], [0.442, 6.17, 19.126], [-0.169, 2.85, 21.36], [5.126, 1.1, 23.323], [2.36, 2.851, 21.559], [7.937, 8.103, 23.376], [3.832, 2.849, 22.95], [0.394, 10.206, 17.069], [6.495, 1.102, 21.851], [2.685, 1.101, 23.373], [4.758, 5.016, 15.619], [0.952, 7.996, 19.769], [6.497, 4.602, 21.85], [0.953, 1.348, 19.739], [3.959, 3.155, 15.99], [0.209, 9.816, 19.138], [-0.171, 9.849, 21.361], [3.858, 3.747, 18.204], [-0.171, 6.351, 21.361], [7.938, 4.603, 23.375], [9.57, 2.674, 19.132], [6.493, 8.102, 21.853], [1.247, 4.599, 21.844], [9.055, 0.632, 19.302], [7.605, 3.013, 16.49], [0.871, 5.608, 16.171], [6.091, 4.671, 19.676], [3.829, 9.85, 22.951], [1.762, 4.69, 19.856], [7.613, 2.868, 18.537], [9.89, 6.246, 17.402], [0.64, 2.566, 15.994], [1.246, 1.101, 21.844], [9.082, 6.351, 22.947], [6.552, 8.249, 19.693], [5.126, 4.6, 23.32], [9.382, 4.718, 19.447], [3.83, 6.349, 22.95], [5.081, 2.85, 21.366], [7.569, 9.813, 18.899], [7.795, 1.926, 14.832], [0.76, 3.254, 17.987], [2.684, 8.1, 23.372], [3.822, 1.507, 19.432], [-0.123, 1.102, 23.315], [7.331, 9.814, 16.902], [0.061, 1.537, 14.44], [9.089, 8.495, 18.845], [2.32, 2.828, 19.225], [2.357, 9.851, 21.56], [7.606, 9.852, 21.563], [5.125, 8.1, 23.325], [1.994, 8.39, 12.784], [7.713, 0.51, 11.973], [5.652, 9.159, 15.553], [3.862, 3.758, 11.883], [8.592, 6.769, 13.86], [5.621, 6.824, 17.463], [-0.01, 9.052, 14.367], [4.024, 6.101, 19.173], [5.317, 4.857, 13.308], [-0.484, 4.151, 15.253], [7.72, 6.283, 18.775], [9.146, -0.05, 15.464], [9.072, 3.009, 13.393], [7.468, 4.595, 13.397], [5.698, 2.459, 16.937], [9.36, 2.068, 16.979], [6.25, 0.804, 19.645], [3.956, 1.32, 12.224], [7.606, 9.202, 13.941]]}, "notes_on_the_results": {"known_limit": "Where our DFT code holds a lanthanide's 4f shell in the core, it uses pslibrary's PAW files with an added f projector. That projector was set by agreement with VASP, so a repeat in VASP isn't wholly independent. "}, "run_times": ["melt and quench of 2 cells with the learned potential PET-MAD, 64 runs (163 atoms): 2,333 to 4,987 s each on 4 vCPUs (AMD EPYC, Intel Xeon).", "r²SCAN relaxation in our DFT code, 128 runs (163 atoms): 156 to 1,598 s each on 16 vCPUs (AMD EPYC, Intel Xeon).", "HSE06 single point in our DFT code, 4 runs (163 atoms): 1,265 to 1,348 s each on 16 vCPUs (AMD EPYC, Intel Xeon)."]}